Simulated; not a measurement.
{"property": "adsorption energy beyond DFT", "adsorbate": "SiCl4", "adsorbate_name": "silicon tetrachloride", "adsorbate_formula": "Cl4Si", "surface": "bare rutile TiO₂(110)", "series": ["Adsorption of the chlorosilanes on bare rutile TiO₂(110), changing the number of Cl", "Adsorption of the methylchlorosilanes on bare rutile TiO₂(110), changing the number of Cl", "Adsorption of the compounds SiX4 on bare rutile TiO₂(110), changing the ligands", "Adsorption of the compounds MCl4 on bare rutile TiO₂(110), changing the central atom M", "Adsorption of SiCl4 on the bare (110) faces of rutile oxides, changing the metal", "Adsorption of SiCl4 on bare TiO₂ and SrTiO₃, changing the form and face", "Adsorption of SiCl4 on rutile TiO₂(110), changing how the surface is ended"], "definition": "The energy of the slab with one adsorbate, less those of the relaxed clean slab and the free adsorbate, so that a negative one means binding. It has no zero-point, thermal or spin–orbit term.", "slab": "The slab was cut from the bulk crystal, with 3 trilayers, of which the lowest is held. Its back has split water, which stands in for the crystal below. Its cell has 78 O, 12 H and 36 Ti, and one adsorbate on one side, which is 0.87 per nm².", "structures": "A value beyond DFT is from single points on r²SCAN+rVV10's lattice and structures, and not at its own minimum. The structure with the adsorbate is the lowest found in which it stays whole, from poses that learned potentials proposed. 2 of its Cl are each bonded to 1 Ti of the surface.", "methods": {"RPA": "Exact exchange and the RPA's correlation on PBEsol's orbitals, with PAW, cutoffs of 570 eV for the orbitals and 200 eV for the response, and the DFT code's own corrections for that cutoff and for the mesh. It takes the whole slab, without spin, in a cell 26 Å high, with the k-point (0.5, 0.5), and the free adsorbate in a box. rSE adds renormalised single excitations.", "the functionals": "Plane-wave PAW DFT, with a dipole correction and Gaussian smearing of 0.01 eV, extrapolated to none. r²SCAN+rVV10 relaxed the slabs at a cutoff of 570 eV with a shifted 2×2 mesh. rev-vdW-DF2, RPBE-D3, HSE06-D3 and ωB97M-V are self-consistent single points on those structures, at 510 eV (570 for ωB97M-V). D3 is the dftd3 library's, with zero damping for RPBE and Becke–Johnson damping for HSE06. The free adsorbate is in a box, at Γ. The DFT code's cutoffs are the middle of a smooth edge, and its single points have its search for lower electronic states. The slab's runs have no spin, and that with the adsorbate was tested for a magnetic state."}, "known_errors": {"beyond DFT": "This sort of face and adsorbate is unchecked against measurements. Against 13 measured energies of small molecules on bare TiO₂, RPA+rSE erred by 0.23 eV (29%) on average, nearly all by binding too strongly, which missed our marks; RPA erred by 0.06 eV (8%) on average, which met our marks; r²SCAN+rVV10 erred by 0.14 eV (18%) in the same cases. rSE can overshoot in bonds to a metal with an empty d shell. In 76 adsorptions on covalent faces, mostly weak ones (with a median of 0.4 eV), correcting a cluster to CCSD(T) moved RPA+rSE by 0.03 eV (6%) on average, and the RPA alone lay 0.09 eV (17%) from the result. In tests of convergence alone, a finer mesh or a higher response cutoff moved the RPA by 0.01 eV (1%) on average.", "the functionals": "Against 25 measured energies of small molecules on bare MgO, TiO₂ and ZnO, r²SCAN+rVV10 passed our check. It missed them by 0.12 eV on average (20% of their mean), always binding too strongly, and changes between like cases by 0.08 eV (23%). The other methods' errors in the energies were 9% in rev-vdW-DF2, 17% in RPBE-D3, 24% in HSE06-D3 and 19% in ωB97M-V. None of those adsorbates had Cl or Si, so this case counts as unchecked. In 76 adsorptions of molecules on silicon and, less often, its oxide and nitride, mostly weak ones, the mean differences from our values corrected to CCSD(T) were 8% (0.05 eV) for r²SCAN+rVV10, 10% for rev-vdW-DF2, 12% for ωB97M-V, 15% for RPBE-D3 and 17% for HSE06-D3. In 70 random cases, two searches that were at least as thorough as this one differed by over 0.05 eV in five (by up to 1.2 eV, or about 50%), and in a sixth only one of them found a minimum with the molecule whole. So a lower structure is missed in a few per cent or more. In 25 cases, 1.3 to 2 times the area moved the energy by 0.02 eV on average (1%), and 0.19 at most. In 27 cases on nine crystalline faces, a slab half as thick again moved it by 0.01 eV on average (1%) and 0.08 at most, but on rutile TiO₂(110) the thickness moved it by up to 0.3 eV (12%)."}, "notes": ["Binding on this face swings with the number of layers. On the bare slab, split water is bound about 0.1 eV (8%) more strongly than the mean for six and seven layers, and NH₃ within 2% of it. The slab's highest filled level lies in its lower half, about 0.3 eV inside the upper half's gap.", "In r²SCAN+rVV10 the search also met a lower product of a reaction, so the whole adsorbate is at best metastable."], "adsorption_energy_eV": {"RPA+rSE": -0.79, "RPA": -0.58, "r²SCAN+rVV10": -0.73, "rev-vdW-DF2": -0.58, "RPBE-D3": -0.57, "HSE06-D3": -0.93, "ωB97M-V": -0.79}, "agreement": "All the methods agree on the sign.", "parts_of_RPA+rSE_eV": {"without_correlation": 0.53, "RPA_correlation": -1.11, "single_excitations": -0.21}, "structure": {"about": "In Å, from the slab's nearest atom, with z along the outward normal.", "cell_ang": [[10.972, 0.0, 0.0], [3.312, 10.46, 0.0], [0.0, 0.0, 31.0]], "adsorbate": ["Si 0.94 1.21 3.99", "Cl 1.53 0.40 5.73", "Cl -0.07 -0.22 2.94", "Cl -0.23 2.81 4.30", "Cl 2.61 1.74 2.94"], "nearest_atoms_of_the_slab": ["Ti 0.00 0.00 0.00", "Ti 2.38 1.74 0.00", "O -0.48 -1.87 0.28", "O 4.31 1.64 0.28", "O -1.92 0.10 0.27", "O 2.86 3.61 0.27", "O 1.92 -0.12 0.25", "O -1.91 2.61 1.41", "O 0.47 4.35 1.41", "O 0.47 1.86 0.29", "O 4.29 -0.86 1.41", "O 1.91 -2.61 1.41"]}, "run_times": ["the RPA on PBEsol's orbitals, in the DFT code, 2 runs (126 to 131 atoms): 65 to 66 s each on one H200.", "the RPA on PBEsol's orbitals, for the free adsorbate, in the DFT code (5 atoms): 21 s on one H100."]}